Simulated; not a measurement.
{"formula": "HfNbC2", "space_group": "R-3m", "property": "optical response and colour of a metal", "method": {"name": "r²SCAN", "program": "dft", "known_error": "In our tests on 21 metals, its reflectance near 633 nm missed the measured one by 4 percentage points in the median, but by 19 to 28 in copper, TiN and AuAl₂, and in an earlier test by 38 in VN."}, "notes": ["The spectrum is that of independent particles, without local fields or spin–orbit coupling. The free electrons' damping isn't calculated, but taken as 0.1 eV. The transitions between bands are smeared by 0.1 eV, and their lifetimes, which would smooth peaks and dips, are left out.", "A reflectance is a flat surface's at normal incidence, and the colour is that of its mirror reflection in daylight. They and ε are means over polarisations. The film is free-standing and has that mean ε, and the sunlight is AM1.5G. The sphere is far smaller than the wavelength, and a value for a range is a mean over photon energy. The dip is the lowest clear local minimum from 390 to 750 nm, and its place is only rough.", "The lowest plasmon is taken as the first energy at which ε₁ rises through zero with an ε₂ under 2, or under 5 if that zero is sharp. The strongest peak of energy loss can lie far higher. Over 8 eV ε₁ often grazes zero, so the plasmon can be many eV wide, and another zero could have counted. Its energy hasn't been tested against measurement."], "structure": {"cell": {"a": 3.218, "c": 15.81}, "sites": [["Hf", "3a", 0, 0, 0], ["Nb", "3b", 0, 0, 0.5], ["C", "6c", 0, 0, 0.2477]], "relaxed_in": "r²SCAN", "starting_structure": "a calculated one from the Materials Project"}, "values": {"unscreened_plasma_energy_of_free_electrons_eV": 5.85, "least_unscreened_plasma_energy_over_polarisations_eV": 5.78, "polarisation_of_plasmon_and_onset": "none, as they are those of the mean ε", "lowest_plasmon_eV": 17.8, "interband_onset_eV": null, "reflectance_percent": {"450 nm": 38, "550 nm": 29, "633 nm": 28, "650 nm": 29}, "permittivity_at_633_nm": {"ε1": 2.9, "ε2": 6.3}, "dip_in_reflectance": {"wavelength_nm": 600, "reflectance_percent": 28}, "interband_ε2": {"0.5 eV": 54, "0.75 eV": 16, "1 eV": 9.7, "1.25 eV": 8.1, "1.5 eV": 7.0, "2 eV": 5.8, "3 eV": 14, "5 eV": 12}, "colour_CIELAB": {"L*": 61, "a*": 3, "b*": -11, "C*": 12}, "sunlight_absorbed_by_an_opaque_piece_percent": 48, "daylight_through_a_10_nm_film_percent": 51, "width_of_hyperbolic_range_eV": 0.0, "absorption_of_a_small_sphere_in_water_um2_per_um3": {"400 to 700 nm": 12, "700 to 1350 nm": 12}, "mean_interband_ε2_from_800_to_2500_nm": 15}, "ground_state": {"method": "r²SCAN", "program": "dft", "energy_above_hull_meV_per_atom": 0, "magnetic_order": "none"}, "notes_on_the_results": {"notes": ["The free electrons' plasma energy is 5.85 eV (5.8 across c and 6.0 along c). The mean ε₁ first rises through zero at 1.76 eV, but with an ε₂ of 6.6 that is too damped to count as a plasmon. The lowest zero that is sharp, or has little loss, is the plasmon at 17.80 eV.", "Up to 8 eV, the mean ε₂ of the transitions between bands has local peaks of 56 at 0.5 eV, 15 at 3.1 eV and 17 at 4.7 eV. It is already over 1 at 0.3 eV, the lowest energy that is looked at, so no onset is given. A clear window, in which it stays under 1 just above the plasmon, is looked for only where the plasmon lies under 5 eV.", "Between 0.5 and 5 eV, a small sphere of it in water absorbs with its most prominent peak at 1.66 eV, where its cross-section for each volume is 24 μm² per μm³ and ε is −2.3 + 7.2i for the polarisation that absorbs most. By 5 eV that cross-section has risen further, to 40. The sphere's plasmon needs ε₁ near −3.5 and a small ε₂.", "From 4.81 eV to 5.39 eV, ε₁ is negative for one polarisation and positive for another, and that is the widest of several such stretches. But to count as hyperbolic it has to be larger in size than ε₂ in both, and no such range is 0.05 eV wide. Within that stretch it comes nearest at 5.04 eV, where ε is 0.50 + 12i across c and −0.55 + 13i along c."]}, "run_times": {"this_property": ["r²SCAN single point with independent-particle optics (4 atoms, 1,323 k-points, 27 empty bands): 2.8 min on 4 vCPUs (AMD EPYC)."]}}